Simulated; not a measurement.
{"formula": "Ba2ZrWO6", "space_group": "I4/mmm", "property": "orbital make-up of the electronic states", "method": {"name": "r²SCAN+U (U = 3 eV on W), with Löwdin's projections of the states", "program": "our DFT code", "known_error": "In our tests on eleven compounds of Cr to Ni, VASP's U, which acts on other orbitals than our DFT code's, gave the d states 1 to 9 points more of the valence edge, in one made the lowest empty state another band's, and moved the d states' centre up by up to 0.4 eV and the anion's p down by up to 0.6 in the five where those were compared, while another choice of orbitals often changes a share by 10 to 60% of itself."}, "notes": ["Our DFT code projects the states on free atoms' orbitals, made orthogonal by Löwdin's method, and our own script averages over energy, so counts and shares are approximate.", "A shell's centre is the mean energy of the middle 80% of its filled states, over all its element's atoms, and its marks are the means around their 10% and 90% points. Its count includes its share of the bonds, so a formally empty shell has one too.", "What a shell has below the lowest energy that is counted, as in the 2s bands of N, O and F, is left out, so its count can be short.", "Energies are from the valence-band top, and states are counted down to −12 eV, or −17 for Ba 5p. A shell may have gaps between its marks, so its centre is a mean and needn't be a level. Weight in a distant band can pull a mark far out, and the centre too.", "The U lowers the filled states of the shell that it acts on and raises the empty ones, so these figures depend on its size.", "The shares of the highest filled and the lowest empty state are means over any states that are degenerate with them. Those within 0.3 eV can differ, since a flatter band nearby can outweigh that state.", "The rest of the states lies in shells that aren't named, such as most elements' outer s, or in no orbital, as between the atoms. Most metals' empty p shells aren't projected on, so their neighbours' counts and shares take in part of that weight.", "The empty d shell of Ba is projected on for the shares, and not for the counts.", "The d shell of Ba is wide enough to take in part of the neighbours' states, so its weight in the filled states can be too high.", "These states are calculated without spin–orbit coupling, which would split Ba 5p and W 5d.", "The remaining notes are on the crystal's structure and ground state.", "The gap in r²SCAN+U may be too narrow, but a U on Mo or W can also open a gap in a crystal that is really a metal.", "The magnetic orders were compared without spin–orbit coupling, which is strong on W, and can change which is lowest.", "r²SCAN+U can choose the wrong magnetic order, or give one to a crystal that really has none."], "caution": "The crystal's structure or ground state is in some doubt; see the notes after the results.", "values": {"filled_shells": {"Ba 5p": {"electrons_per_atom": 5.9, "centre_eV": -12.63, "lower_mark_eV": -12.9, "upper_mark_eV": -11.5}, "Zr 4d": {"electrons_per_atom": 1.9, "centre_eV": -4.88, "lower_mark_eV": -6.5, "upper_mark_eV": -2.3}, "W 5d": {"electrons_per_atom": 3.5, "centre_eV": -4.04, "lower_mark_eV": -6.3, "upper_mark_eV": -0.1}, "O 2p": {"electrons_per_atom": 5.0, "centre_eV": -4.07, "lower_mark_eV": -6.0, "upper_mark_eV": -2.6}}, "shares_within_0.3_eV_of_the_valence_band_top_percent": {"W 5d": 54, "O 2p": 35, "Zr 4d": 5, "Ba 5d": 4, "the rest": 2}, "shares_within_0.3_eV_of_the_conduction_band_bottom_percent": {"W 5d": 58, "Zr 4d": 31, "Ba 5d": 5, "O 2p": 5, "the rest": 1}, "shares_of_the_highest_filled_state_percent": {"W 5d": 54, "O 2p": 37, "Ba 5d": 6, "the rest": 2}, "shares_of_the_lowest_empty_state_percent": {"W 5d": 57, "Zr 4d": 34, "Ba 5d": 6, "O 2p": 2, "the rest": 1}}, "structure": {"cell": {"a": 5.829, "c": 8.402}, "sites": [["Ba", "4d", 0, 0.5, 0.25], ["Zr", "2a", 0, 0, 0], ["W", "2b", 0, 0, 0.5], ["O", "4e", 0, 0, 0.249], ["O", "8h", 0.2551, 0.2551, 0]], "relaxed_in": "r²SCAN+U (U = 3 eV on W)", "starting_structure": "a calculated one from the Alexandria database"}, "ground_state": {"method": "r²SCAN+U", "program": "our DFT code", "energy_above_hull_meV_per_atom": 32, "magnetic_order": "antiferromagnetic"}, "notes_on_the_results": {"notes": ["The highest energy at which Ba 5p holds most of the states is −12.34 eV, and the next band begins 5.35 eV above that.", "The remaining notes are on the crystal's structure and ground state.", "The lowest calculated mixture of competing phases rests on the fitted energy of W, with which that metal's compounds are usually off by 0.1 eV for each of its atoms, and seldom by over 0.3. Alloys and other metal-rich compounds of W are left out in r²SCAN+U, and one of them might lower the mixture.", "The electrons with a U may settle in several states, and this is the lowest that a search found in this cell."]}, "run_times": {"this_property": ["Our DFT code, r²SCAN+U single point with density of states, 2 runs (20 atoms, 100 k-points, 700-point k-mesh for the density of states, spin-polarised): 1.7 to 2.6 min each on 16 vCPUs (AMD EPYC).", "Of these, the runs added for the analysis of the shells (methods run: r²SCAN+U) used 27 vCPU-minutes.", "Of these, the runs added for the analysis of the band edges (methods run: r²SCAN+U) used 42 vCPU-minutes.", "A calculation may also rest on runs that weren't added for it."]}}